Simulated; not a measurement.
{"formula": "Rb3CuO2", "space_group": "P2_1/c", "property": "lattice thermal conductivity", "of": {"temperature_K": 300}, "method": {"name": "the phonons' Boltzmann equation with three-phonon, four-phonon and isotope scattering, and wave-like tunnelling between branches, on forces from r²SCAN", "program": "The DFT code, phono3py 4.13 and FourPhonon 1.3, with our own scripts for the force constants", "known_error": "In our test of r²SCAN near 300 K on 7 crystals with such strongly damped phonons, it was typically a factor of 1.4 from the measured value, and mostly too low."}, "notes": ["The conductivity is a mean over directions, for the perfect lattice as it is at 0 K, whether or not that survives to this temperature.", "The force constants were fitted to the forces in 70 randomly displaced supercells, with Born charges found by perturbation theory with r²SCAN.", "The strongest bonds set the cubic forces' share, which says little of a loosely held atom.", "The carriers' medians are weighted by the heat that each mode carries, and that of the free path needn't be the product of the other two. These medians follow whichever modes still carry the heat, so more scattering can raise them.", "Branches are counted from the lowest at each wavevector.", "The phonons' mesh has 225 wavevectors, and a listed mode's share of the heat is that of all its equivalent wavevectors together. The modes nearest Γ also stand for the longer waves that the mesh misses, so their shares, and those of the lowest frequencies, depend on the mesh. The four-phonon rates are sampled at random, so the lifetime and share of a mode that is scattered mostly that way can be far off.", "Tunnelling between branches is in the conductivity, and is left out of the shares of the heat and of the medians.", "An element's sites are numbered in the order in which the structure lists them.", "Wavevectors q are in the reciprocal axes of the conventional cell.", "The remaining notes are on the crystal's structure and ground state.", "r²SCAN puts Cu's and Ag's filled d levels too high, so such a compound's gap is typically 0.8 to 1.5 eV too narrow, and can close."], "caution": "Some of these results are doubtful; see the notes after them.", "values": {"conductivity_W_per_m_K": 0.75, "conductivity_by_axis_W_per_m_K": {"a": 0.76, "b": 0.73, "c": 0.69}, "principal_conductivities_W_per_m_K": [0.67, 0.73, 0.84], "isotopically_pure_conductivity_W_per_m_K": 0.75, "conductivity_in_100_nm_grains_W_per_m_K": 0.67, "conductivity_by_axis_within_one_100_nm_grain_W_per_m_K": {"a": 0.68, "b": 0.66, "c": 0.62}, "frequency_below_which_heat_is_carried_in_100_nm_grains_cm-1": {"50%": 29, "90%": 99}, "percent_of_heat_by_the_lowest_three_branches_in_100_nm_grains": 66, "lattice_thermal_diffusivity_mm2_per_s": 0.46, "isochoric_heat_capacity_MJ_per_m3_K": 1.61, "heat_carriers": {"median_free_path_nm": 12, "median_speed_km_per_s": 1.6, "median_lifetime_ps": 6.1, "percent_of_heat_capacity_that_carries_half_the_heat": 0.62}, "frequency_below_which_heat_is_carried_cm-1": {"50%": 25, "90%": 92}, "percent_of_heat_by_frequency_cm-1": {"0 to 20": 28, "20 to 40": 45, "40 to 60": 9, "60 to 80": 5, "80 to 100": 6, "100 to 120": 3, "120 to 140": 1, "over 140": 4}, "percent_of_heat_by_branch": {"1": 21, "2": 27, "3": 23, "4": 3, "5": 2, "6": 1, "7 to 72": 23}, "modes_that_carry_the_most_heat": [{"branch": 3, "at": "q = (1/9, 0, 0)", "equivalent_wavevectors": 2, "frequency_cm-1": 20, "speed_km_per_s": 3.4, "lifetime_ps": 19, "percent_of_heat": 4.6}, {"branch": 3, "at": "q = (0, 1/5, 0)", "equivalent_wavevectors": 2, "frequency_cm-1": 21, "speed_km_per_s": 2.9, "lifetime_ps": 14, "percent_of_heat": 3.1}, {"branch": 2, "at": "q = (0, 1/5, 0)", "equivalent_wavevectors": 2, "frequency_cm-1": 13, "speed_km_per_s": 1.8, "lifetime_ps": 29, "percent_of_heat": 2.6}, {"branch": 3, "at": "q = (0, 0, 1/5)", "equivalent_wavevectors": 2, "frequency_cm-1": 24, "speed_km_per_s": 3.1, "lifetime_ps": 9.7, "percent_of_heat": 2.5}, {"branch": 3, "at": "q = (1/9, 1/5, 0)", "equivalent_wavevectors": 4, "frequency_cm-1": 29, "speed_km_per_s": 3.0, "lifetime_ps": 6.5, "percent_of_heat": 2.5}, {"branch": 2, "at": "q = (0, 0, 1/5)", "equivalent_wavevectors": 2, "frequency_cm-1": 14, "speed_km_per_s": 1.9, "lifetime_ps": 27, "percent_of_heat": 2.5}, {"branch": 2, "at": "q = (1/9, 0, −1/5)", "equivalent_wavevectors": 2, "frequency_cm-1": 13, "speed_km_per_s": 1.9, "lifetime_ps": 22, "percent_of_heat": 2.3}, {"branch": 1, "at": "q = (1/9, 1/5, 0)", "equivalent_wavevectors": 4, "frequency_cm-1": 14, "speed_km_per_s": 1.5, "lifetime_ps": 22, "percent_of_heat": 2.2}], "heat_capacity_weighted_anharmonic_linewidth_percent_of_frequency": 7.9, "cubic_forces_at_classical_thermal_displacements_percent_of_harmonic": 27, "four_phonon_percent_of_heat_carrying_phonons_scattering": 19, "tunnelling_percent_of_conductivity": 38}, "structure": {"cell": {"a": 6.723, "b": 9.668, "c": 9.404, "beta": 111.98}, "sites": [["Rb", "4e", 0.2368, 0.0228, 0.3749], ["Rb", "4e", 0.2542, 0.0338, 0.9954], ["Rb", "4e", 0.2579, 0.7084, 0.1872], ["Cu", "4e", 0.2093, 0.1796, 0.673], ["O", "4e", 0.0079, 0.699, 0.3786], ["O", "4e", 0.4311, 0.0619, 0.7224]], "relaxed_in": "r²SCAN", "starting_structure": "a measured one from the Crystallography Open Database"}, "ground_state": {"method": "r²SCAN", "program": "dft", "energy_above_hull_meV_per_atom": 0, "magnetic_order": "none"}, "notes_on_the_results": {"notes": ["The direction of the lowest principal value lies 20° from c.", "The conductivity would be 17% higher without four-phonon scattering, and unchanged in the relaxation-time approximation.", "Our own correction for the longest sound waves, which phono3py's mesh samples poorly, gives 11% of the conductivity.", "The grains' walls are taken to scatter every phonon. The conductivity in grains includes 0.28 W/(m K) of tunnelling, which was calculated again with the walls' scattering added to the modes' widths. The values by axis within one grain include tunnelling.", "Tunnelling isn't calculated again for the mean values without four-phonon scattering and with one isotope of each element, but is held at 0.28 W/(m K).", "By the fitted force constants, the lowest optical mode at Γ is 40 cm⁻¹, with 88% of its kinetic energy on Rb (39% on Rb2 and 36% on Rb1); and the lowest mode of the waves that double the cell, at q = (1/2, 1/2, 1/2), is 27 cm⁻¹, with 75% of its kinetic energy on Rb (32% on Rb1 and 25% on Rb2), 13% on O and 12% on Cu. Under 40 cm⁻¹ the fit can be off by tens of cm⁻¹, and can hide a weak instability. A mode can be low because its atoms are heavy, so these shares needn't show which atom is held most loosely.", "At 300 K its phonons are strongly damped. Heat then also shifts their frequencies, which is left out, and can change the value by a third or more.", "A separate calculation of its harmonic spectrum, by frozen waves, found no imaginary mode at its own wavevectors."]}, "run_times": {"this_property": ["Drawing of randomly displaced supercells: 4 s on 4 vCPUs (AMD EPYC).", "r²SCAN single point, 74 runs: from 7 s (72 atoms, 4 k-points) to 1.9 min (120 atoms, 9 k-points) on 16 vCPUs, summing to 41 min.", "r²SCAN DFPT permittivity and Born charges with their ground state (24 atoms, 24 k-points, further k-points of its own for the field's response): 24 s on 16 vCPUs (AMD EPYC).", "phono3py and FourPhonon, phonon Boltzmann transport with three-phonon scattering and randomly sampled four-phonon processes, after a fit of force constants to given forces (24 atoms, 225 three-phonon q-points): 5.3 min on 16 vCPUs (AMD EPYC).", "Together these used 13 vCPU-hours."]}}